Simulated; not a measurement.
{"material": "amorphous SiO₂/largely crystalline HfO₂ with an oxide layer of 75% Ta and 25% Li", "family": "dipole layers between amorphous silica and largely crystalline hafnia", "design": {"dopant": "Li", "codopant": "Ta", "share": 75}, "added_cations_1e14_per_cm2": {"Li": 1.81, "Ta": 5.44}, "method": "Learned potentials made this structure. NEP89 quenched the two films, and PET-MAD relaxed them, and then, with every mass set to 25 u, melted the middle of the stack at 5000 K, held it at 3200 K for 4.5 ps, cooled it to 1400 K in 9 ps and then to 100 K, and relaxed it. r²SCAN at 500 eV (PAW, Γ point, dipole correction) then relaxed it for up to 12 steps, towards 0.12 eV/Å. Atoms tagged 0 stayed where the potentials put them, and those tagged 2 moved as one body. The undoped stacks' and crystalline oxides' values were calculated beforehand in the DFT code, with the same PAW files. A threshold shift is the vacuum step of a blank, which is the same stack with a layer of HfO₂, less this stack's.", "check_against_measurements": "This method missed its check: for six elements, differences between mean shifts were 0.32 V off, where 0.25 was allowed and predicting no change gives 0.44. That supports a large change's direction, and not its size. The other quantities are unchecked. No measured shift was compared for Li.", "limits": "There is no silicon channel, gate metal or fixed charge, and the layer was put at the interface by hand. The potentials have no explicit long-range electrostatics. PET-MAD's energies favour large dipoles more than r²SCAN's do, so it probably exaggerates differences between layers. The slab's free faces can set its gap. The melt's height is fixed by an assumed volume for each oxide, which the added thickness mostly repeats.", "note": "This is one small glass. Its step scatters from glass to glass by 0.6 to 1.2 V, depending on the layer, so only the mean of many is a prediction. A state's shares are as the DFT code divides it among the atoms, and another division would give other shares.", "zero_of_the_shifts": "The blank only adds HfO₂ to HfO₂, which should shift nothing, yet its vacuum step lies 0.26 ± 0.05 V from that of the stack with no layer, for an unknown cause. So the zero of these shifts is unsure by about that much, and those from the blank were mostly more negative than the measured ones.", "threshold_shift_of_all_cells_V": {"mean": -0.517, "standard_error": 0.08, "cells": 126, "mean_from_the_stack_with_no_layer": -0.257}, "left_out_of_the_mean_because": "the gap was under 0.2 eV", "r2SCAN": {"vacuum_step_hafnia_less_silica_eV": -3.884, "slab_gap_eV": 0.034, "highest_filled_state_shares": {"O": 0.95, "Si": 0.05, "Hf": 0.0, "Ta": 0.0, "Li": 0.0}, "lowest_empty_state_shares": {"O": 0.4, "Si": 0.0, "Hf": 0.6, "Ta": 0.0, "Li": 0.0}, "threshold_shift_V": 2.489, "largest_force_left_eV_per_angstrom": 0.069, "dopants": {"Li": {"effective_coordination_number": 3.21, "oxygen_bond_angstrom": 1.934, "share_of_its_oxygens_on_Si": 0.14, "share_of_its_oxygens_on_Hf": 0.43}, "Ta": {"effective_coordination_number": 4.75, "oxygen_bond_angstrom": 1.926, "share_of_its_oxygens_on_Si": 0.39, "share_of_its_oxygens_on_Hf": 0.3}}, "Si_O_Si_bridges": 42, "oxygens_on_one_Si": 12, "O_O_bonds": 0}, "structure_from_the_learned_potentials": {"cell_angstrom": [10.5, 10.5, 29.0], "elements": "O O Si O Si O O O O O Si Si O O O O O O O Si O O Si O O O O O Si O O O O Si O Si O Si O O Si O O O Si O O O Si O Si Si Si Si Si O O O O O O O O O Si Si Si Si O Si O Si O O O Hf O O O O O O O Hf Hf O O O O O Hf Hf O O O O O O Hf Hf O O Hf O Hf O O Hf Hf O Hf Hf O O Hf O Hf O O Hf O O O O O O Hf O Hf O O Hf O O O Hf O Hf Hf O O Hf Hf O O Ta O O Ta O O O O Ta O Li Ta Ta Li O O O O Ta O O O O", "tags": "111011001000011111000100110010101011101010011011010000000011000001111111212212121112222111212211112111111221122112221222212122221122111211222112111111111111111111111111", "positions_angstrom": [[3.951, 4.557, 16.519], [10.185, 4.095, 9.225], [2.392, 10.267, 11.02], [2.556, 7.418, 8.585], [0.645, 1.856, 12.562], [5.57, 0.707, 12.759], [2.048, 0.667, 7.758], [3.734, 3.728, 5.825], [1.704, 9.495, 9.796], [0.396, 8.59, 7.541], [4.088, 7.032, 8.235], [5.14, 9.681, 6.706], [4.251, 5.845, 7.148], [9.789, 1.623, 13.453], [4.564, 2.849, 11.738], [3.562, 7.459, 13.951], [0.452, 7.244, 9.956], [2.78, 6.814, 11.411], [7.866, 5.01, 7.436], [4.957, 4.532, 6.509], [5.914, 10.472, 7.908], [8.203, 10.496, 9.231], [1.022, 4.642, 8.399], [4.654, 8.32, 7.445], [6.338, 1.462, 10.328], [6.312, 8.929, 10.038], [7.579, 8.41, 7.736], [7.849, 2.363, 8.175], [9.766, 3.499, 10.661], [9.134, 9.117, 5.664], [0.538, 3.122, 11.588], [1.551, 3.405, 7.487], [6.994, 4.228, 9.807], [1.189, 8.236, 8.889], [1.798, 2.133, 13.716], [0.106, 8.641, 15.482], [5.135, 7.743, 11.975], [7.139, 3.821, 8.255], [3.815, 7.152, 16.418], [9.204, 5.132, 5.293], [1.438, 6.218, 10.764], [6.347, 9.361, 5.63], [3.873, 10.435, 6.033], [1.929, 5.105, 9.666], [3.572, 7.816, 12.381], [7.524, 7.031, 5.549], [7.266, 6.63, 10.858], [1.192, 0.608, 11.721], [2.306, 0.413, 6.175], [3.753, 0.621, 10.691], [7.704, 5.474, 5.887], [7.001, 9.549, 8.731], [0.225, 5.644, 5.68], [2.143, 3.384, 5.945], [7.676, 8.526, 6.111], [5.615, 3.677, 7.726], [6.231, 4.824, 5.481], [2.024, 1.841, 5.441], [4.971, 6.698, 9.543], [8.929, 2.118, 10.548], [0.423, 7.21, 5.224], [0.58, 5.734, 7.274], [1.295, 9.807, 5.509], [1.266, 4.502, 5.116], [0.193, 8.676, 5.949], [5.923, 7.485, 10.595], [7.361, 5.048, 11.14], [7.798, 1.511, 9.578], [7.73, 3.566, 16.061], [5.062, 3.877, 12.868], [6.297, 4.733, 12.309], [5.059, 1.358, 11.314], [9.224, 6.844, 22.05], [5.077, 2.421, 19.12], [7.475, 9.596, 23.823], [5.727, 8.308, 23.443], [4.022, 10.328, 20.026], [2.229, 4.324, 21.86], [3.985, 5.038, 20.009], [3.978, 1.914, 23.882], [6.027, 9.63, 15.217], [5.484, 7.479, 19.02], [0.207, 8.344, 19.64], [9.231, 3.065, 23.448], [0.476, 0.48, 22.349], [5.732, 4.316, 21.863], [0.48, 1.914, 23.877], [2.475, 1.922, 16.714], [0.546, 0.362, 20.179], [5.616, 3.008, 14.179], [9.225, 8.308, 23.442], [9.24, 9.822, 19.697], [3.972, 9.598, 23.817], [7.476, 7.156, 23.87], [7.601, 1.16, 15.089], [5.784, 5.475, 15.05], [2.049, 5.278, 18.148], [7.427, 0.1, 20.286], [7.476, 5.725, 22.343], [7.476, 9.462, 16.597], [5.678, 10.261, 17.891], [9.919, 4.09, 14.488], [5.865, 9.418, 19.667], [7.726, 3.08, 19.634], [2.102, 9.366, 19.748], [3.974, 7.158, 23.869], [3.976, 4.353, 23.815], [2.09, 4.06, 19.744], [0.746, 1.441, 18.155], [0.472, 9.599, 23.814], [3.975, 5.727, 22.343], [7.316, 6.682, 18.284], [7.439, 5.636, 20.201], [7.48, 1.912, 23.884], [3.977, 0.48, 22.355], [0.478, 4.355, 23.811], [3.96, 6.223, 18.139], [5.73, 9.566, 21.865], [2.227, 6.846, 22.045], [5.731, 3.062, 23.45], [2.229, 1.594, 22.061], [0.461, 7.802, 16.82], [5.726, 6.84, 22.053], [9.234, 5.85, 18.291], [2.224, 9.57, 21.86], [9.229, 4.319, 21.86], [2.229, 3.066, 23.446], [5.73, 1.591, 22.068], [4.054, 1.194, 18.044], [2.518, 2.24, 19.171], [9.227, 1.594, 22.064], [7.478, 0.477, 22.356], [0.511, 5.471, 20.254], [2.204, 10.39, 18.076], [5.217, 1.967, 16.356], [2.225, 8.31, 23.439], [7.828, 8.644, 18.696], [5.974, 3.961, 19.795], [0.476, 5.729, 22.338], [7.481, 4.352, 23.818], [9.22, 9.569, 21.863], [9.183, 4.356, 19.751], [0.655, 6.765, 18.452], [0.477, 7.159, 23.865], [2.63, 7.581, 19.022], [9.148, 2.512, 15.08], [1.107, 9.94, 15.326], [0.58, 5.737, 12.051], [3.421, 5.785, 15.012], [7.173, 7.508, 16.494], [0.168, 3.157, 19.091], [3.774, 0.288, 14.873], [6.012, 5.027, 17.938], [5.747, 0.93, 14.643], [9.491, 0.347, 18.066], [7.136, 6.724, 14.669], [2.104, 0.989, 15.16], [5.853, 3.955, 16.05], [4.26, 8.691, 15.285], [9.124, 9.254, 15.605], [10.477, 1.93, 16.22], [8.662, 6.339, 13.796], [3.827, 4.738, 13.429], [10.379, 5.887, 13.789], [2.906, 9.268, 12.204], [0.378, 7.716, 14.209], [8.841, 4.54, 11.513], [1.618, 5.558, 14.971]]}, "structure_after_r2SCAN": {"cell_angstrom": [10.5, 10.5, 29.0], "elements": "O O Si O Si O O O O O Si Si O O O O O O O Si O O Si O O O O O Si O O O O Si O Si O Si O O Si O O O Si O O O Si O Si Si Si Si Si O O O O O O O O O Si Si Si Si O Si O Si O O O Hf O O O O O O O Hf Hf O O O O O Hf Hf O O O O O O Hf Hf O O Hf O Hf O O Hf Hf O Hf Hf O O Hf O Hf O O Hf O O O O O O Hf O Hf O O Hf O O O Hf O Hf Hf O O Hf Hf O O Ta O O Ta O O O O Ta O Li Ta Ta Li O O O O Ta O O O O", "tags": "111011001000011111000100110010101011101010011011010000000011000001111111212212121112222111212211112111111221122112221222212122221122111211222112111111111111111111111111", "positions_angstrom": [[4.123, 4.467, 16.529], [10.189, 4.119, 9.253], [2.439, 10.222, 11.022], [2.556, 7.418, 8.585], [0.724, 1.85, 12.557], [5.71, 0.628, 12.725], [2.048, 0.667, 7.758], [3.734, 3.728, 5.825], [1.712, 9.448, 9.846], [0.396, 8.59, 7.541], [4.088, 7.032, 8.235], [5.14, 9.681, 6.706], [4.251, 5.845, 7.148], [9.888, 1.539, 13.465], [4.599, 2.743, 11.771], [3.6, 7.365, 13.953], [0.456, 7.235, 9.963], [2.805, 6.778, 11.42], [7.866, 5.01, 7.436], [4.957, 4.532, 6.509], [5.914, 10.472, 7.908], [8.229, 10.478, 9.219], [1.022, 4.642, 8.399], [4.654, 8.32, 7.445], [6.385, 1.452, 10.311], [6.342, 8.931, 10.059], [7.579, 8.41, 7.736], [7.849, 2.363, 8.175], [9.777, 3.493, 10.67], [9.134, 9.117, 5.664], [0.542, 3.127, 11.62], [1.551, 3.405, 7.487], [7.009, 4.228, 9.809], [1.189, 8.236, 8.889], [1.887, 2.132, 13.71], [0.264, 8.566, 15.482], [5.152, 7.748, 11.99], [7.139, 3.821, 8.255], [3.987, 7.059, 16.424], [9.204, 5.132, 5.293], [1.457, 6.216, 10.745], [6.347, 9.361, 5.63], [3.873, 10.435, 6.033], [1.942, 5.094, 9.666], [3.586, 7.784, 12.383], [7.524, 7.031, 5.549], [7.266, 6.621, 10.904], [1.284, 0.623, 11.717], [2.306, 0.413, 6.175], [3.841, 0.507, 10.704], [7.704, 5.474, 5.887], [7.001, 9.549, 8.731], [0.225, 5.644, 5.68], [2.143, 3.384, 5.945], [7.676, 8.526, 6.111], [5.615, 3.677, 7.726], [6.231, 4.824, 5.481], [2.024, 1.841, 5.441], [4.976, 6.713, 9.554], [8.953, 2.108, 10.551], [0.423, 7.21, 5.224], [0.58, 5.734, 7.274], [1.295, 9.807, 5.509], [1.266, 4.502, 5.116], [0.193, 8.676, 5.949], [5.935, 7.487, 10.598], [7.378, 5.034, 11.136], [7.845, 1.494, 9.555], [7.863, 3.451, 16.08], [5.126, 3.78, 12.869], [6.322, 4.678, 12.31], [5.13, 1.28, 11.292], [9.486, 6.631, 22.031], [5.319, 2.288, 19.092], [7.736, 9.384, 23.805], [5.989, 8.095, 23.425], [4.273, 10.171, 20.04], [2.49, 4.112, 21.841], [4.229, 4.898, 19.998], [4.24, 1.701, 23.864], [6.127, 9.515, 15.196], [5.73, 7.347, 19.017], [0.454, 8.197, 19.627], [9.492, 2.853, 23.429], [0.738, 0.268, 22.331], [5.994, 4.103, 21.844], [0.742, 1.702, 23.858], [2.645, 1.808, 16.688], [0.803, 0.204, 20.167], [5.724, 2.908, 14.17], [9.487, 8.096, 23.424], [9.495, 9.674, 19.662], [4.233, 9.386, 23.799], [7.737, 6.944, 23.852], [7.725, 1.043, 15.09], [5.912, 5.383, 15.026], [2.281, 5.163, 18.141], [7.686, -0.066, 20.272], [7.738, 5.512, 22.325], [7.59, 9.348, 16.552], [5.9, 10.137, 17.878], [10.025, 3.999, 14.505], [6.109, 9.278, 19.65], [7.975, 2.953, 19.593], [2.354, 9.236, 19.728], [4.235, 6.946, 23.851], [4.238, 4.141, 23.797], [2.337, 3.933, 19.72], [0.983, 1.318, 18.12], [0.734, 9.387, 23.796], [4.236, 5.515, 22.325], [7.558, 6.556, 18.242], [7.693, 5.488, 20.179], [7.742, 1.699, 23.866], [4.238, 0.268, 22.337], [0.74, 4.142, 23.792], [4.194, 6.109, 18.12], [5.992, 9.354, 21.846], [2.489, 6.634, 22.027], [5.992, 2.85, 23.432], [2.491, 1.382, 22.043], [0.632, 7.728, 16.824], [5.988, 6.628, 22.035], [9.474, 5.72, 18.266], [2.485, 9.358, 21.841], [9.49, 4.107, 21.842], [2.491, 2.853, 23.427], [5.991, 1.378, 22.05], [4.276, 1.086, 17.996], [2.766, 2.117, 19.142], [9.489, 1.382, 22.045], [7.74, 0.265, 22.338], [0.755, 5.324, 20.237], [2.47, 10.267, 18.064], [5.366, 1.858, 16.335], [2.487, 8.098, 23.42], [8.067, 8.506, 18.661], [6.221, 3.825, 19.754], [0.737, 5.517, 22.319], [7.742, 4.14, 23.8], [9.482, 9.357, 21.845], [9.433, 4.22, 19.72], [0.884, 6.644, 18.418], [0.738, 6.946, 23.847], [2.86, 7.461, 18.997], [9.281, 2.411, 15.09], [1.264, 9.866, 15.345], [0.619, 5.714, 12.05], [3.511, 5.707, 15.016], [7.31, 7.389, 16.477], [0.417, 3.021, 19.066], [3.896, 0.267, 14.792], [6.224, 4.916, 17.917], [5.874, 0.822, 14.594], [9.756, 0.222, 18.061], [7.195, 6.681, 14.62], [2.214, 0.941, 15.108], [5.996, 3.861, 16.009], [4.336, 8.607, 15.261], [9.272, 9.158, 15.608], [10.653, 1.838, 16.204], [8.785, 6.284, 13.874], [3.889, 4.615, 13.479], [10.487, 5.813, 13.804], [2.905, 9.233, 12.253], [0.528, 7.637, 14.211], [8.85, 4.523, 11.543], [1.71, 5.475, 15.044]]}, "run_times": ["melt and quench of 2 cells with the learned potential PET-MAD, 64 runs (168 atoms): 2,199 to 11,601 s each on 4 vCPUs (AMD EPYC, Intel Xeon).", "r²SCAN relaxation, 127 runs (168 atoms): 124 to 690 s each on 16 vCPUs (AMD EPYC, Intel Xeon).", "HSE06 single point, 4 runs (168 atoms): 436 to 1,161 s each on 16 vCPUs (AMD EPYC, Intel Xeon)."]}